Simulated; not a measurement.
{"formula": "(BBrCl2)(BBr3)", "space_group": "Pm", "property": "refractive index and optical absorption", "method": {"name": "r²SCAN+rVV10 by independent particles, moved to HSE06's gap, without excitons, local fields, phonons or spin–orbit coupling", "program": "dft", "known_error": "In our tests on three crystals of molecules or rare-gas atoms the refractive index was 6 to 9% too high, partly because their relaxed cells are denser than the measured ones."}, "notes": ["Local fields, which are strong in a molecule or a molecular ion, would lower the index most along its bonds, and can halve the birefringence.", "The onsets rest on HSE06's gap, which is too narrow in such crystals, and leave out excitons, which lower a real edge and so take back much of that error, or reverse it. In our two tests, that gap lay 0.3 and 0.4 eV above the measured edge of absorption.", "Coordinates of k are in the reciprocal axes of the conventional cell.", "The remaining notes are on the crystal's structure and ground state.", "In a crystal of molecules, the gap in r²SCAN+rVV10 was typically 35 to 45% narrower than by G₀W₀ in our tests."], "values": {"refractive_index_at_long_wavelengths": 1.75, "electronic_permittivity": 3.05, "refractive_index_at_589_nm": 1.78, "refractive_index_at_589_nm_by_polarisation": {"along b": 1.61, "at 28° from c": 1.84, "at 58° from a": 1.87}, "birefringence_at_long_wavelengths": 0.243, "birefringence_at_589_nm": 0.266, "abbe_number": 34, "onset_of_direct_absorption_at_1_per_μm_eV": 5.3, "onset_above_band_gap_eV": 0.46, "onset_of_direct_absorption_at_10_per_μm_eV": 5.53, "direct_absorption_at_589_nm_per_μm": 0, "efficiency_of_an_ideal_solar_cell_0.5_μm_thick_by_direct_absorption_percent": 0.0}, "structure": {"cell": {"a": 6.291, "b": 6.605, "c": 6.312, "beta": 119.88}, "sites": [["B", "1a", 0, 0, 0], ["B", "1b", 0.3343, 0.5, 0.6717], ["Br", "1a", -0.015, 0, 0.6922], ["Br", "1a", 0.3087, 0, 0.2922], ["Br", "1a", 0.7057, 0, 0.0147], ["Br", "1b", 0.0219, 0.5, 0.3816], ["Cl", "1b", 0.3516, 0.5, 0.9556], ["Cl", "1b", 0.5998, 0.5, 0.651]], "relaxed_in": "r²SCAN+rVV10", "starting_structure": "a calculated one from the Open Quantum Materials Database"}, "ground_state": {"method": "r²SCAN+rVV10", "program": "dft", "energy_above_hull_meV_per_atom": 3, "magnetic_order": "none"}, "notes_on_the_results": {"notes": ["Every transition is moved up by 0.82 eV, which makes the least direct gap 5.21 eV, as in HSE06. The band gap in HSE06 is 4.85 eV, and without phonons nothing is absorbed between the two.", "The transition across r²SCAN+rVV10's least direct gap, at a point near k = (0.34, 0.46, −0.65), is forbidden or nearly so: its Kane energy 2|p|²/m is under 0.01 eV. The first transition at that point whose mean Kane energy is 1 eV or more lies 0.99 eV higher.", "The polarisations' onsets lie close together: their spread, from where one reaches 1 per μm to where all do, is 0.04 eV.", "Up to 12 eV, the mean ε₂, smoothed by 0.1 eV, has 5 peaks, of which the lowest in energy and the most prominent are 4.3 at 6.0 eV, 2.0 at 7.2 eV, 4.1 at 9.2 eV and 5.6 at 11.3 eV."]}, "run_times": {"this_property": ["HSE06 single point with band energies (8 atoms, 3×3×3 k-mesh, bands at 10 k-points): 16 s on 16 vCPUs (Intel Xeon).", "r²SCAN+rVV10 single point with independent-particle optics (8 atoms, 72 k-points, 36-point k-mesh for the optics, 65 bands, k·p interpolation between the k-points): 50 s on 4 vCPUs (Intel Xeon).", "r²SCAN+rVV10 single point with independent-particle optics (8 atoms, 72 k-points, 1 k-point for the optics, 21 empty bands): 38 s on 4 vCPUs (Intel Xeon).", "Together these used 10 vCPU-minutes."]}}